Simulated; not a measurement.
{"formula": "Hf3Zr3FeAl2", "space_group": "P-62m", "property": "plasma frequency and Fermi velocity", "method": {"name": "r²SCAN", "program": "The DFT code and BoltzTraP2 26.3.1", "known_error": "In our tests on 28 metals, its plasma frequencies missed the measured ones by 13% in the median and were mostly too high, most of all in the magnets Fe and FeSn, at 1.7 and 2.6 times the measured."}, "notes": ["BoltzTraP2 interpolated the bands from 720 irreducible k-points. The sums over the Fermi surface are at 300 K, without spin–orbit coupling. The plasma frequency is Drude's, unscreened. All electrons are taken to have one mean free path λ, which isn't calculated. Correlations that make electrons heavier are left out.", "These are the figures of the magnetic order that is given, and can change much with that order.", "The remaining notes are on the crystal's structure and ground state.", "r²SCAN puts the magnetic metals Cr, Fe and Co too low in energy beside many of their compounds, so one that has been made can seem unstable, most of all where that element is among its competing phases.", "r²SCAN can give a metal moments that are too large, or that the real one lacks, and can choose the wrong order."], "structure": {"cell": {"a": 7.917, "c": 3.288}, "sites": [["Hf", "3f", 0.3944, 0, 0], ["Zr", "3g", 0.7466, 0, 0.5], ["Fe", "1a", 0, 0, 0], ["Al", "2d", "1/3", "2/3", 0.5]], "relaxed_in": "r²SCAN", "starting_structure": "a calculated one from the Open Quantum Materials Database"}, "values": {"plasma_frequency_eV": 2.98, "rms_fermi_velocity_1e5_m_per_s": 2.64, "resistivity_times_mean_free_path_1e-16_ohm_m2": 18.0, "lowest_plasma_frequency_eV": 1.5, "highest_plasma_frequency_eV": 4.7, "resistivity_times_mean_free_path_along_best_axis_1e-16_ohm_m2": 8.79, "resistivity_times_mean_free_path_along_worst_axis_1e-16_ohm_m2": 37.9}, "ground_state": {"method": "r²SCAN", "program": "dft", "energy_above_hull_meV_per_atom": 65, "magnetic_order": "antiferromagnetic"}, "notes_on_the_results": {"notes": ["The plasma frequency is 1.50 eV in the ab plane and 4.70 along c, with a root mean square of 2.98. On their own k-mesh, these sums have 0.97 states per eV and atom at the Fermi level.", "The resistivity times λ is 37.9 × 10⁻¹⁶ Ω m² in the ab plane and 8.79 along c, with a harmonic mean of 18.0."]}, "run_times": {"this_property": ["r²SCAN single point with band energies, 8 runs (18 atoms, 360 k-points, spin-polarised): from 55 s (bands at 48 k-points) to 4.9 min (bands at 320 k-points) on 16 vCPUs, summing to 23 min.", "BoltzTraP2, band interpolation and Boltzmann transport, 4 runs (18 atoms, 34 bands): from 5 s (48 irreducible k-points) to 9 s (720 irreducible k-points) on 4 vCPUs (Intel Xeon), summing to 25 s.", "Together these used 6.2 vCPU-hours."]}}